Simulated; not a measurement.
{"formula": "Mg3In2I8", "space_group": "C2/m", "property": "Bader charges", "method": {"name": "r²SCAN+rVV10, with Bader's analysis of the density", "program": "our DFT code", "known_error": "In our tests on over 100 crystals, our DFT code's and VASP's mean charges of an element differed by 0.01 e in the median, and by about 0.3 e at most, in perchlorates, where our DFT code's match a calculation with all the electrons."}, "notes": ["Sites are numbered by element in the order of the structure's list, and are given only where an element's atoms differ by 0.05 e or more.", "A Bader charge is not an oxidation state: in a salt it's usually smaller, and in an alloy it also counts how the atoms share the space.", "Our own script averages the atoms' charges, and gives any maximum of the density on a bond between two like atoms of a non-metal or metalloid to those atoms.", "The values leave out spin–orbit coupling.", "The remaining notes are on the crystal's structure and ground state.", "The gap of a halide in r²SCAN+rVV10 is typically 25 to 35% too narrow, by our tests.", "With spin–orbit coupling a gap in r²SCAN+rVV10 is usually too narrow, so it needn't be nearer the real one than the gap without."], "structure": {"cell": {"a": 16.737, "b": 8.449, "c": 7.424, "beta": 107.08}, "sites": [["Mg", "2a", 0, 0, 0], ["Mg", "4h", 0, 0.26, 0.5], ["In", "4i", 0.2552, 0, 0.8345], ["I", "4i", 0.1026, 0, 0.3994], ["I", "4i", 0.3895, 0, 0.562], ["I", "8j", 0.1002, 0.2428, 0.8966]], "relaxed_in": "r²SCAN+rVV10", "starting_structure": "a calculated one from the Alexandria database"}, "values": {"mean_charges_e": {"Mg": 1.68, "In": 0.67, "I": -0.8}, "charges_of_unlike_sites_e": {"I1": -0.83, "I2": -0.8, "I3": -0.78}, "mean_basin_volumes_Å3": {"Mg": 6.6, "In": 33.2, "I": 49.6}}, "ground_state": {"method": "r²SCAN+rVV10", "program": "our DFT code", "energy_above_hull_meV_per_atom": 65, "magnetic_order": "none"}, "notes_on_the_results": {"notes": ["The basins leave out 4% of the cell, where the density is under 0.001 electrons per bohr³."]}, "run_times": {"this_property": ["Our DFT code, r²SCAN+rVV10 single point with Bader charges (13 atoms, 80 k-points): 23 s on 16 vCPUs (Intel Xeon)."]}}